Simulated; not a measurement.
{"film": "amorphous In–Ga oxide (In:Ga = 1:5)", "defect": "one added H", "method": "Plane-wave PAW DFT in VASP 6.6.1, with the potentials In_d, Ga_d_GW, Zn, O and H, at 450 eV, in a periodic amorphous cell of about 72 metal atoms, made self-consistent at the one k-point (¼, ¼, ¼). Each run begins with a rough one in PBEsol, which in a charged cell gives a BRMIX warning, as it starts from neutral atoms. Every run is a single point at a structure that r²SCAN relaxed in our DFT code, in a cell that a learned potential had quenched. A defect's structure is a minimum from a search about one site. It needn't be the lowest there, nor its charge the stable one. The cell has one defect for about 100 O, and a uniform background cancels any charge. Its O are matched to the perfect film's by the least movement, which also names any vacant site, and a distance from the defect is from the nearest of that site and its H. r²SCAN and LAK are meta-GGAs, and HSE06 is a screened hybrid. A shift is a core electron's binding energy, as XPS sees it, less its element's mean in the perfect cell. An initial-state shift has no hole, and is that of the depth of r²SCAN's 1s level, for the metals too. A shift with the hole comes from the cost in total energy of taking an electron from one atom's O 1s, In 3d, Ga 2p or Zn 2p shell and out of the cell, while the valence electrons relax, without spin, and the atoms and the other core electrons are held. That cost less the 1s level's depth is set against its mean over eight O, or two atoms of that metal, drawn at random from the perfect cell, and the difference is added to the initial-state shift. A defect's cell is aligned with the perfect one on the levels of the half of the atoms that lie furthest from the defect. The atoms described are any hydroxyl's O, the nearest metal to any H on metal and, where electrons are trapped, the nearby metal or pair of metals whose spheres gain most s electrons in r²SCAN. Beside an H, those must also match the metals that hold the electrons in our DFT code. If that leaves no O or no metal, the most changed one is added, which is that within 4 Å whose 1s level the defect moves most, up or down. In, Ga and Zn count as bonded to O within 2.65, 2.35 and 2.5 Å, and to H within 2.45, 2.2 and 2.25, and H to O within 1.3.", "film's_making": "The film is modelled by 8 cubic, periodic and stoichiometric cells of 180 atoms, with no surface and no hydrogen of their own. A learned potential cooled each from a melt, at 10 K/ps from 1,900 to 700 K, at no pressure. r²SCAN relaxed the cells to zero pressure, though a cube keeps a shear stress of about 1 GPa, and aged them: it put a vacancy (neutral, and +2) or a proton at each O, or a hydride beside each metal atom, relaxed, undid that and relaxed again, and kept any form that was over 0.04 eV lower with no O–O or metal–metal bond. A wider search can still find lower ones. A sputtered or ALD film isn't made so, and its structure may differ.", "known_errors": "An initial-state shift can have the wrong sign beside a defect: in our first 450 or so defects, r²SCAN's hole added 0.4 to 1.0 eV at a hydroxyl, and took 0.3 to 1.0 eV from a metal with trapped electrons, 0.2 ± 0.1 from a hydride's metal and 0.1 ± 0.2 from an O beside a vacancy. Beside a charged defect that was alone, with no free carriers, the shifts would be roughly 0.2 eV higher for each positive charge and lower for each negative one, which can be 100% of them, and that isn't added. The few drawn atoms leave the zero of the shifts with a hole unsure by about 0.04 eV, or 8% of a shift of 0.5 eV. In five defects' cells, a cutoff of 600 eV or four k-points moved r²SCAN's shifts by at most 0.01 eV, or 2% of their mean size. Between gases, such shifts were within about 5% of those of PySCF with all electrons, though each metal had only two or three gases. No larger cell was tried, and no second code has repeated a film.", "lab_check": "Against hydroxyls' measured O 1s shifts in eight crystalline hydroxides and oxyhydroxides, r²SCAN's were 14% (0.16 eV) off on average, mostly too small, which passes our bar of 25%. LAK's and HSE06's were 12% off. In amorphous InGaZnO₄, ZnGa₂O₄ and ZnAl₂O₄, seven separations of O 1s from a metal's line, less the same in that metal's own oxide, were 92% (0.23 eV) off in r²SCAN, which misses that bar, though the sources themselves scatter by 0.1 to 0.3 eV. The shifts of metal–metal bonds in GaSe and InSe had the right sign and were 33% too small, but are too few for a test. No shift at a vacancy or a hydride was checked.", "series": "XPS shifts: added H atoms in amorphous In–Ga oxide (In:Ga = 1:5)", "cell": {"name": "cell 1, site 151", "atoms_with_no_defect": "In12 Ga60 O108", "side_Å": 12.97, "film's_density_g/cm³": 5.5}, "charge": "−1", "hydrogen_is": "a hydroxyl", "atoms_within_4_Å_of_the_defect_or_described_below,_by_their_numbers_in_this_cell,_xyz_in_Å": "H 180: 0.00 0.00 0.00; O 169: -0.96 0.15 0.06; O 157: 1.59 -0.66 -0.15; Ga 71: -2.04 -0.20 -1.52; Ga 53: -1.75 -1.51 1.19; O 126: -0.12 -1.78 2.03; Ga 57: 1.29 -1.76 -1.66; Ga 64: 2.66 0.80 0.16; Ga 59: 1.55 -2.01 1.25; O 85: -2.27 -1.87 -0.58; O 163: 0.00 0.91 2.89; O 125: 1.91 2.10 1.21; O 151: -1.12 0.86 -2.89; O 122: 2.25 2.03 -1.26; Ga 50: 0.28 2.61 2.02; Ga 46: -2.36 2.41 0.07; O 95: 1.31 -3.11 -0.36; O 127: -1.61 2.43 1.78; O 98: -3.28 0.89 -0.55; O 179: 2.50 -0.73 2.39; O 177: -1.25 3.09 -1.28; O 175: -2.74 -0.37 2.35; Ga 55: -0.14 2.54 -2.75; Ga 27: -1.82 1.06 3.17; Ga 68: 1.61 0.41 3.56; Ga 29: 1.73 3.54 -0.26; In 3: -0.04 -1.47 -3.86", "about_this_form": ["Its H is bonded as at charge +1, and metals nearby trap the two further electrons. Except in Ga-rich films with no In, such forms nearly always lie over their site's form at +1 in HSE06, even with the Fermi level at the conduction edge.", "The film doesn't go back once this defect is undone, so its changes include a lasting rearrangement."], "atoms": [{"line": "O 1s of atom 169", "is": "a hydroxyl's O", "neighbours_(and_how_many_O_each_metal_has)": "Ga at 1.94 Å (5 O), Ga at 2.16 Å (5 O); H at 0.978 Å", "from_the_defect_Å": 0.98, "in_the_perfect_film": "Ga at 1.86 Å (4 O), Ga at 1.92 Å (5 O), In at 2.05 Å (5 O)", "moved_from_there_Å": 2.79, "initial-state_shift_in_r²SCAN_eV": -0.11, "of_which_the_change_from_the_perfect_film_eV": -0.12, "shift_with_the_hole_eV": {"r²SCAN": 0.28, "LAK": 0.38, "HSE06": 0.26}}, {"line": "In 3d of atom 3", "is": "a metal with a share of the trapped electrons", "neighbours": "O at 2.14, 2.26, 2.36 and 2.56 Å; nearest metal Ga at 2.58 Å", "from_the_defect_Å": 4.13, "in_the_perfect_film": "O at 2.05, 2.05, 2.12, 2.29 and 2.32 Å; nearest metal Ga at 2.93 Å", "moved_from_there_Å": 0.34, "s_electrons_gained_in_r²SCAN": 0.17, "initial-state_shift_in_r²SCAN_eV": 0.34, "of_which_the_change_from_the_perfect_film_eV": 0.02, "shift_with_the_hole_eV": {"r²SCAN": -0.2, "LAK": -0.17, "HSE06": -0.23}}, {"line": "Ga 2p of atom 57", "is": "a metal with a share of the trapped electrons", "neighbours": "O at 1.81, 1.88 and 1.89 Å; nearest metal In at 2.58 Å", "from_the_defect_Å": 2.74, "in_the_perfect_film": "O at 1.81, 1.83, 1.85 and 1.86 Å; nearest metal Ga at 2.84 Å", "moved_from_there_Å": 0.16, "s_electrons_gained_in_r²SCAN": 0.07, "initial-state_shift_in_r²SCAN_eV": -0.02, "of_which_the_change_from_the_perfect_film_eV": 0.08, "shift_with_the_hole_eV": {"r²SCAN": -0.54, "LAK": -0.63, "HSE06": -0.54}}], "other_atoms_within_4_Å": {"columns": "the atom (and its neighbours), its distance from the defect in Å, its initial-state shift in r²SCAN, and the change in that from the perfect film, in eV", "rows": ["O 157 (Ga3) 1.73 0.21 0.07", "Ga 71 (5 O) 2.55 0.30 -0.17", "Ga 53 (5 O, was 4 O) 2.60 0.08 -0.16", "O 126 (InGa2) 2.70 0.00 -0.32", "Ga 64 (4 O) 2.78 -0.45 0.03", "Ga 59 (5 O) 2.83 0.02 -0.03", "O 85 (Ga3) 3.00 0.42 -0.34", "O 163 (Ga3) 3.03 -0.35 0.00", "O 125 (Ga3) 3.09 -0.55 0.01", "O 151 (Ga3) 3.21 0.12 0.34", "O 122 (Ga3) 3.28 -0.09 0.01", "Ga 50 (5 O) 3.31 -0.52 0.00", "Ga 46 (4 O) 3.37 -0.08 -0.04", "O 95 (Ga3) 3.40 0.11 0.01", "O 127 (Ga3) 3.42 -0.24 -0.07", "O 98 (Ga3) 3.44 0.29 -0.36", "O 179 (Ga3) 3.54 0.26 0.00", "O 177 (Ga3) 3.57 -0.18 -0.02", "O 175 (Ga3) 3.63 0.58 -0.16", "Ga 55 (5 O) 3.74 0.22 0.13", "Ga 27 (5 O) 3.81 0.15 -0.06", "Ga 68 (4 O) 3.93 -0.13 0.02", "Ga 29 (5 O) 3.95 -0.06 0.02"]}, "initial-state_shifts_in_r²SCAN_of_the_cell's_107_O_other_than_a_hydroxyl's": {"mean_change_from_the_perfect_film_of_the_13_within_4_Å_eV": -0.06, "greatest_eV": {"here": 0.74, "at_the_same_sites_in_the_perfect_film": 0.76}, "number_over_+0.8_eV": {"here": 0, "at_the_same_sites_in_the_perfect_film": 0}}, "rough_addition_to_the_shifts_beside_the_defect_if_it_were_alone,_with_no_background_or_free_carriers,_as_a_point_charge_in_the_film's_calculated_static_permittivity_eV": -0.22, "mean_seconds_for_one_hole_on_16_vCPUs,_with_the_last_two_starting_from_r²SCAN's_orbitals": {"the start in PBEsol": 317, "r²SCAN": 476, "LAK": 555, "HSE06": 2977}, "run_times": ["r²SCAN ground state, with core levels and field gradients, in VASP, 2 runs (180 to 181 atoms): 541 to 590 s each on 16 vCPUs (Intel Xeon).", "single points with a core hole in r²SCAN, then LAK, then HSE06, in VASP, 3 runs (181 atoms): 3,938 to 5,027 s each on 16 vCPUs (AMD EPYC, Intel Xeon).", "LAK ground state, with core levels and field gradients, in VASP (181 atoms): 1,072 s on 16 vCPUs (AMD EPYC).", "HSE06 ground state, with core levels and field gradients, in VASP (181 atoms): 3,518 s on 16 vCPUs (AMD EPYC)."]}